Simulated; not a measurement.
{"formula": "CsTlB2Cl8", "space_group": "R-3", "property": "electric field gradients and quadrupole couplings", "method": {"name": "r²SCAN+rVV10", "program": "dft", "known_error": "In our tests on 74 crystals, 83 quadrupole couplings of various elements lay typically 10% from the measured ones, and within 25% four times in five, though small ones can be far off."}, "notes": ["The gradients are for atoms at rest. Vzz is the tensor's principal value of largest size. A coupling is the size of eQVzz/h, for the isotope's tabulated quadrupole moment Q (Stone, IAEA, INDC(NDS)-0833, 2021). A site's number counts its element's sites in the structure's order.", "Spin–orbit coupling is left out, which can move the gradients at and beside Tl. In our tests it moved some heavy elements' by next to nothing, and Bi's in Bi₂Se₃ by over half.", "We haven't compared a gradient at Tl with measurement, so the known error doesn't cover it.", "The remaining notes are on the crystal's structure and ground state.", "Without spin–orbit coupling, the gap in r²SCAN+rVV10 of a halide of Tl or Pb is typically about 10% too narrow.", "With spin–orbit coupling a gap in r²SCAN+rVV10 is usually too narrow, so it needn't be nearer the real one than the gap without."], "structure": {"cell": {"a": 6.359, "c": 28.023}, "sites": [["Cs", "3a", 0, 0, 0], ["Tl", "3b", 0, 0, 0.5], ["B", "6c", 0, 0, 0.2538], ["Cl", "6c", 0, 0, 0.32], ["Cl", "18f", 0.0276, 0.4376, 0.4354]], "relaxed_in": "r²SCAN+rVV10", "starting_structure": "a calculated one from the Alexandria database"}, "values": {"sites": {"Cs": {"Vzz_1e21_V_per_m2": -2.67, "asymmetry": 0.0, "isotope": "133Cs", "quadrupole_coupling_size_MHz": 0.221, "highest_NQR_line_MHz": 0.047}, "Tl": {"Vzz_1e21_V_per_m2": 0.52, "asymmetry": 0.0}, "B": {"Vzz_1e21_V_per_m2": -0.065, "asymmetry": 0.0, "isotope": "11B", "quadrupole_coupling_size_MHz": 0.064, "highest_NQR_line_MHz": 0.032}, "Cl1": {"Vzz_1e21_V_per_m2": 22.1, "asymmetry": 0.0, "Vzz_axis": "along c (towards a neighbouring B)", "isotope": "35Cl", "quadrupole_coupling_size_MHz": 43.6, "highest_NQR_line_MHz": 21.8}, "Cl2": {"Vzz_1e21_V_per_m2": 21.1, "asymmetry": 0.12, "Vzz_axis": "towards a neighbouring B", "isotope": "35Cl", "quadrupole_coupling_size_MHz": 41.6, "highest_NQR_line_MHz": 20.8}}}, "ground_state": {"method": "r²SCAN+rVV10", "program": "dft", "energy_above_hull_meV_per_atom": 8, "magnetic_order": "none"}, "notes_on_the_results": {"notes": ["By Löwdin's projections, Cl1's p orbital along the axis of Vzz holds 1.48 electrons, and the two across it 1.89 each on average; Cl2's p orbital along the axis of Vzz holds 1.48 electrons, and the two across it 1.89 each on average. These counts move charge from anions to cations, so they compare only between sites with like neighbours, and to about 0.03 electron. In our tests such counts followed large changes of a gradient, but not always those of about 10%."]}, "run_times": {"this_property": ["r²SCAN+rVV10 single point with electric field gradients (12 atoms, 196 k-points): 6 s on 16 vCPUs (Intel Xeon).", "r²SCAN+rVV10 single point (12 atoms, 196 k-points): 10 s on 16 vCPUs (Intel Xeon).", "Together these used 4.3 vCPU-minutes."]}}